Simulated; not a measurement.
{"formula": "Ta5VFe4", "space_group": "P4/mmm", "property": "magnetocrystalline anisotropy and orbital moments", "method": {"name": "r²SCAN with spin–orbit coupling, in the projected form, by second variation, summed by tetrahedra", "program": "dft", "known_error": "On 20 ferromagnetic metals in our tests, given their measured structures and orders, it had the measured easy direction for 16 and the anisotropy constant within a factor of two for 10, but another order can reverse its sign. r²SCAN has no unique form for spins that can tilt. On 60 random magnets with small cells, in the DFT code but with smearing, older PAW data and coarser k-meshes, the spin–orbit part in its multicollinear form, which we trust less, differed from the projected form's by a median of 21%, and had the other sign for 6. In the projected form, second variation came within 10% of self-consistent runs for 56 of the 58 of those that had both."}, "notes": ["In the calculated order, spins are parallel out to 3.07 Å, and opposed in all of the Fe2–V pairs at 3.19 Å and in none of the Fe1–Fe2 pairs at 4.32 Å. An element's sites are numbered as they come in the structure. The real crystal's pattern can be another.", "With so heavy an element, second variation can be a third off a self-consistent result.", "The anisotropy is for 0 K, and includes the dipolar energy. We haven't tested the orbital moments against measurements.", "The remaining notes are on the crystal's structure and ground state.", "r²SCAN puts the magnetic metals Cr, Fe and Co too low in energy beside many of their compounds, so one that has been made can seem unstable, most of all where that element is among its competing phases.", "r²SCAN can give a metal moments that are too large, or that the real one lacks, and can choose the wrong order."], "caution": "Some of these results are doubtful; see the notes after them.", "structure": {"cell": {"a": 3.071, "c": 15.525}, "sites": [["Ta", "1a", 0, 0, 0], ["Ta", "2g", 0, 0, 0.1971], ["Ta", "2g", 0, 0, 0.3943], ["V", "1d", 0.5, 0.5, 0.5], ["Fe", "2h", 0.5, 0.5, 0.0991], ["Fe", "2h", 0.5, 0.5, 0.2948]], "relaxed_in": "r²SCAN", "starting_structure": "a calculated one from the Alexandria database"}, "values": {"anisotropy_constant_MJ_per_m3": -0.59, "anisotropy_energy_meV_per_magnetic_atom": -0.11, "easy_plane_at_right_angles_to": "c", "direction_is_clear_of_the_k_point_error": false, "spin_magnetisation_T": 0.2, "orbital_moments_μB": {"spins along c": {"Ta1": -0.004, "Ta2": -0.008, "Ta3": 0.008, "V": -0.111, "Fe1": 0.05, "Fe2": 0.038}, "spins along [110]": {"Ta1": -0.008, "Ta2": -0.006, "Ta3": 0.003, "V": -0.088, "Fe1": 0.046, "Fe2": 0.037}}}, "ground_state": {"method": "r²SCAN", "program": "dft", "energy_above_hull_meV_per_atom": 61, "magnetic_order": "ferrimagnetic", "kind_of_order_is_decided_in_this_method": false}, "notes_on_the_results": {"notes": ["Spin–orbit coupling is added to the collinear state by second variation. In r²SCAN the spin moments within atomic spheres are Ta1 −0.32, Ta2 −0.33, Ta3 −0.11, V −1.09, Fe1 1.63, Fe2 1.47 μB. The magnetic atoms are taken to be those of V, Fe1 and Fe2.", "The spins come out lying in the plane at right angles to c. Along c they cost 0.108 meV per magnetic atom more, so K = −0.59 MJ/m³, to within about 0.37 from the k-points and how they are summed. K is too near its error, so which direction is easier isn't settled.", "In meV per magnetic atom, the energy along [110] less that along c is made of +0.036 from spin–orbit coupling in second variation with smearing, −0.134 from removing the smearing and −0.011 from the dipolar fields between the atoms (without a sample's shape). Half the change in each element's spin–orbit energy is Ta +0.107, V −0.014, Fe +0.014. That splits what two elements cause together equally between them, and would add up to the first part if second order were exact. Here the shares add up to +0.108, which is far from it, so they are at best a rough guide to which element causes the anisotropy.", "Orbital moments are means over a site's atoms, projected on orthogonalised (Löwdin) atomic orbitals, in second variation, and positive where parallel to the atom's spin.", "The anisotropy field 2|K|/M would be 7.3 T, but no field, magnetic hardness or energy product is given as a value, since K's sign isn't settled.", "The dipolar part is summed over the spin density of the run without spin–orbit coupling. It leaves out each atom's field on itself, taking an atom to be all the points that lie nearest to it.", "In its projected form, r²SCAN sees the spin density only along the direction that is being tested, so a tilt of the spins away from that direction has no exchange field.", "By the DFT code's own check, second variation's spin–orbit part may be off even in sign, through terms of higher order in the coupling or too coarse a k-mesh.", "The finest k-mesh has 7,776 points. The directions' energies are summed on it by tetrahedra, which have no smearing but converge more slowly with the k-mesh. The density, the spin and orbital moments and the elements' shares have a Gaussian smearing of 0.1 eV. The PAW data and the cutoff, of 561 eV, are the defaults of the DFT code.", "The remaining notes are on the crystal's structure and ground state.", "The magnetic order is undecided, since the lowest states are too close to rank with confidence."]}, "run_times": {"this_property": ["r²SCAN single point (10 atoms, 288 k-points, spin-polarised): 91 s on 4 vCPUs (Intel Xeon).", "NumPy and SciPy, dipolar sum over the spin density: 14 s on 4 vCPUs (Intel Xeon).", "r²SCAN single point with force-theorem magnetic anisotropy, continued from the converged state, 2 runs (10 atoms, 288 k-points, spin-polarised): 7.4 min (2,304-point k-mesh for the non-self-consistent bands) and 16 min (7,776-point k-mesh for the non-self-consistent bands) on 4 vCPUs (Intel Xeon).", "Together these used 1.7 vCPU-hours."]}}